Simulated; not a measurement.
{"formula": "Cu2NiGeO4", "space_group": "P2/m", "property": "band gap and magnetic moments under pressure", "method": {"name": "r²SCAN+U (U = 2.4 eV on Ni), from cells of slightly less and more volume with the shape and atoms relaxed, at 0 K", "program": "dft", "known_error": "In our tests of r²SCAN on nine mostly stiff crystals without moments, the gap's dE/d ln V was on average 1.0 eV from the measured one and its dE/dP 7 meV per GPa, though a soft crystal's error per GPa can be many times that, and those tests say nothing of a magnet's slopes."}, "notes": ["The remaining notes are on the crystal's structure and ground state.", "r²SCAN binds monovalent Cu in oxides too weakly against divalent Cu and the metal, by about 0.1 eV for each Cu atom in our test against measurement. So it makes Cu₂O unstable against CuO and Cu, though the real one is stable.", "In our tests on oxides of divalent Mn or Ni, the gap in r²SCAN with a U was mostly too narrow, by up to 1.8 eV.", "r²SCAN+U can choose the wrong magnetic order, or give one to a crystal that really has none."], "values": {"gap_slope_with_pressure_meV_per_GPa": 21.4, "gap_slope_with_log_volume_eV": -3.44, "least_direct_gap_slope_with_log_volume_eV": -3.85, "log_moment_slope_with_log_volume": 0.02, "hydrostatic_bulk_modulus_GPa": 161}, "structure": {"cell": {"a": 5.168, "b": 2.938, "c": 5.985, "beta": 108.31}, "sites": [["Cu", "1a", 0, 0, 0], ["Cu", "1e", 0.5, 0.5, 0], ["Ni", "1f", 0, 0.5, 0.5], ["Ge", "1g", 0.5, 0, 0.5], ["O", "2m", 0.1328, 0, 0.3251], ["O", "2n", 0.4137, 0.5, 0.6767]], "relaxed_in": "r²SCAN+U (U = 2.4 eV on Ni)", "starting_structure": "a guess, made by putting other elements into another crystal's structure, and relaxing or resizing it with learned potentials"}, "ground_state": {"method": "r²SCAN+U", "program": "dft", "energy_above_hull_meV_per_atom": 6, "band_gap_eV": 1.16, "magnetic_order": "antiferromagnetic"}, "notes_on_the_results": {"notes": ["With 2% less and more volume (steps of 0.02 in ln V), and the shape and atoms relaxed, in the same magnetic order, the pressure changes by +3.35 and −3.07 GPa, which is a bulk modulus of 161 GPa. Each 1% of volume changes a by 0.42%, b by 0.45% and c by 0.16%, and the angles too.", "The r²SCAN+U gap changes by +69 meV when squeezed and by −69 meV when stretched, so dE/d ln V is −3.44 eV and dE/dP is 21.4 meV per GPa.", "The least direct gap changes by +77 meV when squeezed and by −77 meV when stretched, so its dE/d ln V is −3.85 eV and its dE/dP is 24.0 meV per GPa.", "The integral of the spin density's size, which is 0.26 μB per atom, changes by −0.03% when squeezed and by +0.03% when stretched, so d ln m/d ln V is 0.02."]}, "run_times": {"this_property": ["r²SCAN+U relaxation in a fixed cell, 7 runs (16 atoms, 216 k-points, spin-polarised): from 33 s (3 steps) to 51 s (4 steps) on 16 vCPUs (AMD EPYC), summing to 4.9 min.", "r²SCAN+U single point with band energies, 3 runs (16 atoms, 216 k-points, spin-polarised): from 21 s to 24 s (both of those: bands at 55 k-points) on 16 vCPUs (AMD EPYC), summing to 68 s.", "Together these used 97 vCPU-minutes."]}}